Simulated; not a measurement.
{"formula": "Fe3Pu(BO3)4", "space_group": "C2", "property": "Bader charges", "method": {"name": "r²SCAN+U (U = 2.5 eV on Fe and 1 eV on Pu), with Bader's analysis of the density", "program": "our DFT code", "known_error": "In our tests on over 100 crystals, our DFT code's and VASP's mean charges of an element differed by 0.01 e in the median, and by about 0.3 e at most, in perchlorates, where our DFT code's match a calculation with all the electrons."}, "notes": ["A Bader charge is not an oxidation state: in a salt it's usually smaller, and in an alloy it also counts how the atoms share the space.", "Our own script averages the atoms' charges, and gives any maximum of the density on a bond between two like atoms of a non-metal or metalloid to those atoms.", "The values leave out spin–orbit coupling.", "The remaining notes are on the crystal's structure and ground state.", "An order of f orbitals can distort a crystal far more here than it really does.", "In our tests on oxides, the gap in r²SCAN with a U missed measured ones by 0.5 eV on average, and was about as often too wide as too narrow.", "With spin–orbit coupling a gap in r²SCAN+U is usually too narrow, so it needn't be nearer the real one than the gap without.", "r²SCAN+U can choose the wrong magnetic order, or give one to a crystal that really has none."], "caution": "The crystal's structure or ground state is in some doubt; see the notes after the results.", "structure": {"cell": {"a": 7.435, "b": 9.696, "c": 6.102, "beta": 112.06}, "sites": [["Fe", "2a", 0, 0, 0], ["Fe", "4c", 0.2273, 0.3214, 0.5563], ["Pu", "2a", 0, 0.5336, 0], ["B", "2b", 0, 0.0487, 0.5], ["B", "2b", 0, 0.6008, 0.5], ["B", "4c", 0.2248, 0.2699, 0.0546], ["O", "2b", 0, 0.1911, 0.5], ["O", "2b", 0, 0.4585, 0.5], ["O", "4c", 0.0711, 0.9768, 0.3544], ["O", "4c", 0.0867, 0.6674, 0.3666], ["O", "4c", 0.1724, 0.339, 0.2175], ["O", "4c", 0.2095, 0.1304, 0.0226], ["O", "4c", 0.212, 0.8494, 0.0894]], "relaxed_in": "r²SCAN+U (U = 2.5 eV on Fe and 1 eV on Pu)", "starting_structure": "a calculated one from the Alexandria database"}, "values": {"mean_charges_e": {"Fe": 2.02, "Pu": 2.25, "B": 2.42, "O": -1.5}, "mean_basin_volumes_Å3": {"Fe": 7.6, "Pu": 17.8, "B": 1.5, "O": 13.1}}, "ground_state": {"method": "r²SCAN+U", "program": "our DFT code", "energy_above_hull_meV_per_atom": 20, "magnetic_order": "antiferromagnetic"}, "notes_on_the_results": {"notes": ["The remaining notes are on the crystal's structure and ground state.", "The crystal's relaxation began in space group R32 with 20 atoms in the primitive cell, and didn't keep that symmetry.", "The ground state's moments on plutonium are the spins alone, without the orbital moments that spin–orbit coupling brings. The real moments on plutonium, and their order, may be quite different, or they may vanish.", "The ground state's band edges weren't searched for again with spin–orbit coupling, so its gap with that may be too wide."]}, "run_times": {"this_property": ["Our DFT code, r²SCAN+U single point with Bader charges (40 atoms, 108 k-points, spin-polarised): 95 s on 16 vCPUs (Intel Xeon)."]}}